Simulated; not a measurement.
{"material": "ErPt₃ on Ga₂AsSb(110)", "family": "metallic compounds on III–V and II–VI semiconductors", "design": {"semiconductor": "Ga2AsSb", "face": "(110)", "contact": "ErPt3"}, "name": "ErPt₃ on Ga₂AsSb(110)", "semiconductor": "Ga2AsSb", "semiconductor_face": "(110)", "contact": "ErPt3", "contact_structure": "relaxed from COD 1524324", "contact_space_group": "Pm-3m", "spin": "none, so any magnetic order is left out", "terminating_element": null, "segregated_element": null, "method": "Periodic cells of alternating semiconductor and contact, each with two interfaces and its own orientation of the contact, which takes the strain. The learned potential PET-MAD chose each cell's endings and arrangement. Our DFT code then relaxed all but the semiconductor's middle in r²SCAN (PAW, 480 eV). A barrier joins r²SCAN's Fermi level to the bulk's HSE06 band edges through the electrostatic potential in that middle, with spin–orbit coupling in the valence edge. It and the interface energy are means of the cell's two interfaces. The interface energy is against the bulk semiconductor and the strained contact, whose strain energy is the learned potential's, at the chemical potentials given, which are in the middle of any range that is left free, and against the pure element for any added atoms. That with no reservoir has each cell at the potentials that favour it least, of those that the two crystals allow with the difference between the two mixed elements held as given. A relaxation has settled once its forces are under 0.12 eV/Å and the next step promises under 0.03 eV, or once they are under 0.35 eV/Å and two steps have gained under 0.03 eV.", "check_against_measurements": {"summary": "This method failed its comparison with measurements on such contacts. Against 47 published barriers of cleanly laid contacts on III–V crystals, nearly all pure metals and two on an antimony-covered face, it was 0.30 eV off (root mean square), and 0.19 eV too low on average. The difference between two contacts on one crystal was 0.22 eV off, which is worse than the 0.17 eV of predicting none, though the difference between two semiconductors under one metal did beat that. These compounds, the ordered alloys and interface energies are unchecked. So these values are this method's, and aren't known to be a real contact's.", "properties": {}}, "known_limit": "Where our DFT code holds a lanthanide's 4f shell in the core, it uses pslibrary's PAW files with an added f projector. That projector was set by agreement with VASP, so a repeat in VASP isn't wholly independent.", "notes": ["arsenic's chemical potential is against its layers as r²SCAN relaxed them, which lie much further apart than in grey arsenic", "the 4f electrons of Er are held in the core, as for a trivalent atom", "every interface is clean and at 0 K; the search lets the outer 3 to 4 Å of each crystal mix, which for a reactive metal can take up most or all of the contact, as that may be only 11 Å thick", "the search is short and can miss the lowest arrangement, and the barriers have no image lowering or band bending", "the k-mesh is shifted to leave out the zone's centre, so states at a band's very edge aren't sampled; a negative barrier means that the Fermi level lies in the band, and its size is rough", "VASP supplied the band edges' small steps from the k-mesh to the true extrema, and the spin–orbit shift", "the learned potential was given Y in place of Er", "the two mixed elements' chemical potentials differ as the energies of formation of GaAs and GaSb do, or as nearly as the contact allows", "Ga₂AsSb is an ordered crystal, which stands for the alloy with equal parts", "a parent compound's calculated gap is 0.2 to 0.4 eV too narrow, so this crystal's is probably narrower than the real alloy's"], "caution": "Some of these results are doubtful; see the notes after them.", "electron_barrier_eV": 0.31, "hole_barrier_eV": 0.11, "hse06_band_gap_eV": 0.41, "interface_energy_J_per_m2": 0.34, "interface_energy_with_no_reservoir_J_per_m2": 0.85, "values_are": "means over the cells", "cells_without_a_result": 0, "barrier_standard_error_eV": 0.08, "barrier_standard_error_is": "from the 0.14 eV by which such a contact's cells usually scatter", "chemical_potentials_against_the_elements_eV": {"Ga": -0.2, "As": -0.63, "Sb": -0.2, "Er": -2.31, "Pt": -0.77}, "cells": [{"contact_face": "(110)", "contact_strains_percent": [2.7, 2.7], "area_angstrom2": 49.3, "formula": "As11Er10Ga24Pt25Sb10", "electron_barrier_eV": 0.4, "hole_barrier_eV": 0.01, "interface_energy_J_per_m2": 0.12, "rough_electron_barriers_at_the_semiconductors_upper_and_lower_faces_from_the_field_in_its_middle_eV": [0.62, 0.18], "k_mesh": [4, 4, 1], "largest_force_eV_per_angstrom": 0.087, "relaxation_settled": true, "thickest_mixed_layer_angstrom": 0.0, "contact_atoms": 35, "contact_atoms_over_3.6_angstrom_from_the_semiconductors": 20, "structure_from_the_learned_potential": {"lattice_angstrom": [[4.176, 5.905, 0.0], [-4.176, 5.905, 0.0], [2.082, -2.839, 35.789]], "species": ["Er", "Er", "Pt", "Pt", "Pt", "Pt", "Pt", "Pt", "Er", "Er", "Pt", "Pt", "Ga", "Ga", "As", "As", "Ga", "Ga", "Ga", "Ga", "Sb", "Sb", "As", "Ga", "As", "Ga", "Ga", "Sb", "Ga", "Sb", "As", "Ga", "As", "Ga", "Ga", "Sb", "Ga", "Sb", "As", "Ga", "As", "Ga", "Ga", "Sb", "Ga", "Sb", "As", "As", "Ga", "Ga", "Ga", "Sb", "Sb", "Ga", "As", "Ga", "Ga", "Er", "Pt", "Er", "Pt", "Pt", "Pt", "Pt", "Er", "Pt", "Pt", "Er", "Pt", "Pt", "Pt", "Pt", "Pt", "Pt", "Er", "Er", "Pt", "Pt", "Pt", "Pt"], "cartesian_positions_angstrom": [[2.093, 7.583, -14.825], [-2.083, 7.583, -14.839], [-2.083, 4.621, -14.781], [2.091, 4.619, -14.78], [0.006, 11.929, -13.396], [0.003, 6.025, -13.393], [0.003, 9.055, -13.359], [0.006, 3.149, -13.358], [2.094, 4.63, -11.92], [-2.084, 4.628, -11.92], [-2.079, 7.646, -11.784], [2.09, 7.645, -11.78], [0.007, 0.855, -10.941], [0.005, 6.752, -10.934], [0.004, 10.43, -9.442], [0.004, 4.523, -9.44], [-2.08, 8.752, -9.545], [2.092, 8.754, -9.542], [0.002, 11.685, -7.311], [0.002, 5.779, -7.31], [-2.086, 7.378, -7.315], [2.09, 7.377, -7.315], [0.0, 10.334, -5.22], [2.088, 3.055, -5.22], [0.0, 4.429, -5.22], [-2.088, 3.055, -5.22], [0.0, 11.708, -3.132], [-2.088, 7.381, -3.132], [0.0, 5.803, -3.132], [2.088, 7.381, -3.132], [0.0, 10.334, -1.044], [2.088, 3.055, -1.044], [0.0, 4.429, -1.044], [-2.088, 3.055, -1.044], [0.0, 11.708, 1.044], [-2.088, 7.381, 1.044], [0.0, 5.803, 1.044], [2.088, 7.381, 1.044], [0.0, 10.334, 3.132], [2.088, 3.055, 3.132], [0.0, 4.429, 3.132], [-2.088, 3.055, 3.132], [0.0, 11.708, 5.22], [-2.088, 7.381, 5.22], [0.0, 5.803, 5.22], [2.088, 7.381, 5.22], [0.0, 4.353, 7.114], [-0.001, 10.335, 7.394], [2.063, 8.917, 7.386], [-2.064, 8.917, 7.387], [-0.002, 5.951, 8.93], [2.104, 7.415, 9.559], [-2.11, 7.414, 9.56], [-0.004, 11.484, 9.695], [-0.002, 4.116, 10.514], [-1.751, 4.734, 12.015], [1.744, 4.732, 12.017], [-0.004, 7.755, 12.136], [-0.004, 10.682, 12.156], [-0.008, 1.797, 12.224], [2.071, 6.348, 13.829], [-2.083, 6.346, 13.828], [-2.048, 9.049, 13.855], [2.035, 9.052, 13.855], [-0.006, 4.741, 15.126], [-0.005, 1.828, 15.2], [-0.005, 7.666, 15.212], [-0.005, 10.669, 15.212], [-2.095, 3.293, 16.681], [2.087, 3.292, 16.681], [-2.095, 6.21, 16.673], [2.085, 6.21, 16.673], [-0.004, 10.656, 18.1], [-0.004, 4.75, 18.063], [-0.004, 7.7, 18.104], [-0.004, 1.796, 18.101], [2.086, 6.222, 19.537], [-2.091, 6.222, 19.538], [-2.091, 3.275, 19.536], [2.084, 3.275, 19.537]]}, "structure_relaxed_in_r2scan": {"lattice_angstrom": [[4.176, 5.905, 0.0], [-4.176, 5.905, 0.0], [2.078, -2.843, 35.65]], "species": ["Er", "Er", "Pt", "Pt", "Pt", "Pt", "Pt", "Pt", "Er", "Er", "Pt", "Pt", "Ga", "Ga", "As", "As", "Ga", "Ga", "Ga", "Ga", "Sb", "Sb", "As", "Ga", "As", "Ga", "Ga", "Sb", "Ga", "Sb", "As", "Ga", "As", "Ga", "Ga", "Sb", "Ga", "Sb", "As", "Ga", "As", "Ga", "Ga", "Sb", "Ga", "Sb", "As", "As", "Ga", "Ga", "Ga", "Sb", "Sb", "Ga", "As", "Ga", "Ga", "Er", "Pt", "Er", "Pt", "Pt", "Pt", "Pt", "Er", "Pt", "Pt", "Er", "Pt", "Pt", "Pt", "Pt", "Pt", "Pt", "Er", "Er", "Pt", "Pt", "Pt", "Pt"], "cartesian_positions_angstrom": [[2.094, 7.594, -14.787], [-2.081, 7.596, -14.792], [-2.081, 4.628, -14.731], [2.094, 4.631, -14.734], [0.006, 11.934, -13.385], [0.007, 6.028, -13.386], [0.013, 9.05, -13.324], [-0.001, 3.145, -13.325], [2.094, 4.6, -11.939], [-2.082, 4.614, -11.932], [-2.082, 7.625, -11.804], [2.094, 7.633, -11.801], [0.003, 0.809, -10.956], [0.009, 6.714, -10.957], [0.005, 10.415, -9.462], [0.004, 4.51, -9.462], [-2.083, 8.736, -9.552], [2.093, 8.741, -9.55], [0.002, 11.678, -7.308], [0.003, 5.772, -7.308], [-2.085, 7.378, -7.308], [2.09, 7.38, -7.309], [0.0, 10.334, -5.22], [2.088, 3.055, -5.22], [0.0, 4.429, -5.22], [-2.088, 3.055, -5.22], [0.0, 11.708, -3.132], [-2.088, 7.381, -3.132], [0.0, 5.803, -3.132], [2.088, 7.381, -3.132], [0.0, 10.334, -1.044], [2.088, 3.055, -1.044], [0.0, 4.429, -1.044], [-2.088, 3.055, -1.044], [0.0, 11.708, 1.044], [-2.088, 7.381, 1.044], [0.0, 5.803, 1.044], [2.088, 7.381, 1.044], [0.0, 10.334, 3.132], [2.088, 3.055, 3.132], [0.0, 4.429, 3.132], [-2.088, 3.055, 3.132], [0.0, 11.708, 5.22], [-2.088, 7.381, 5.22], [0.0, 5.803, 5.22], [2.088, 7.381, 5.22], [-0.001, 4.352, 7.136], [-0.001, 10.341, 7.394], [2.057, 8.912, 7.393], [-2.059, 8.912, 7.393], [-0.001, 5.964, 8.938], [2.09, 7.423, 9.59], [-2.094, 7.423, 9.59], [-0.002, 11.484, 9.704], [-0.002, 4.083, 10.528], [-1.744, 4.759, 11.978], [1.739, 4.759, 11.979], [-0.003, 7.735, 12.173], [-0.003, 10.613, 12.194], [-0.003, 1.709, 12.205], [2.071, 6.335, 13.811], [-2.078, 6.334, 13.811], [-2.046, 9.072, 13.822], [2.039, 9.073, 13.822], [-0.003, 4.747, 15.152], [-0.004, 1.854, 15.15], [-0.003, 7.649, 15.187], [-0.003, 10.668, 15.215], [-2.088, 3.269, 16.617], [2.082, 3.269, 16.617], [-2.097, 6.222, 16.63], [2.091, 6.222, 16.63], [-0.003, 10.662, 18.035], [-0.003, 4.749, 18.01], [-0.003, 7.704, 18.057], [-0.003, 1.8, 18.052], [2.078, 6.245, 19.478], [-2.083, 6.245, 19.477], [-2.091, 3.299, 19.446], [2.084, 3.299, 19.446]]}}, {"contact_face": "(110)", "contact_strains_percent": [2.7, 2.7], "area_angstrom2": 74.0, "formula": "As16Er15Ga36Pt40Sb18", "electron_barrier_eV": 0.33, "hole_barrier_eV": 0.09, "interface_energy_J_per_m2": 0.42, "k_mesh": [4, 4, 1], "largest_force_eV_per_angstrom": 0.098, "relaxation_settled": true, "thickest_mixed_layer_angstrom": 1.7, "contact_atoms": 55, "contact_atoms_over_3.6_angstrom_from_the_semiconductors": 32, "structure_from_the_learned_potential": {"lattice_angstrom": [[4.176, 5.905, 0.0], [-8.351, 5.905, 0.0], [-1.665, 3.427, 37.757]], "species": ["Er", "Pt", "Pt", "Pt", "Er", "Er", "Pt", "Pt", "Pt", "Pt", "Pt", "Pt", "Er", "Er", "Pt", "Er", "Sb", "Ga", "Pt", "Pt", "Pt", "Ga", "Sb", "Sb", "Ga", "Ga", "As", "As", "As", "Ga", "Ga", "Ga", "Ga", "Ga", "Ga", "Sb", "Sb", "Sb", "As", "Ga", "As", "Ga", "As", "Ga", "Ga", "Sb", "Ga", "Sb", "Ga", "Sb", "As", "Ga", "As", "Ga", "As", "Ga", "Ga", "Sb", "Ga", "Sb", "Ga", "Sb", "As", "Ga", "As", "Ga", "As", "Ga", "Ga", "Sb", "Ga", "Sb", "Ga", "Sb", "As", "As", "As", "Ga", "Ga", "Ga", "Ga", "Ga", "Ga", "Sb", "Sb", "Sb", "As", "Ga", "Pt", "Ga", "Pt", "Er", "Er", "Er", "Pt", "Pt", "Pt", "Pt", "Pt", "Pt", "Pt", "Er", "Er", "Pt", "Pt", "Pt", "Er", "Pt", "Pt", "Pt", "Pt", "Pt", "Pt", "Pt", "Pt", "Pt", "Er", "Er", "Er", "Pt", "Pt", "Pt", "Pt", "Pt", "Pt"], "cartesian_positions_angstrom": [[-3.918, 4.996, -16.993], [-1.133, 6.056, -16.982], [0.298, 2.037, -16.919], [-2.601, 9.927, -16.921], [-5.339, 8.932, -16.813], [1.645, 7.019, -16.82], [-1.587, 3.628, -15.651], [-0.637, 8.461, -15.595], [-6.084, 6.342, -15.565], [-3.24, 7.45, -15.575], [0.958, 4.556, -15.428], [-4.557, 11.428, -15.442], [-1.274, 6.036, -14.106], [0.333, 2.014, -14.027], [-4.205, 5.225, -13.883], [-2.59, 9.824, -13.869], [-3.06, 2.921, -13.656], [2.749, 4.212, -13.518], [-5.0, 7.821, -13.556], [1.462, 6.185, -13.156], [-4.283, 11.674, -11.834], [-4.138, 5.69, -11.454], [-2.19, 7.51, -11.523], [-6.331, 7.205, -11.377], [0.011, 5.942, -11.211], [2.405, 7.469, -11.28], [-4.193, 10.435, -9.606], [-4.157, 4.381, -9.358], [0.024, 4.445, -9.286], [-6.215, 8.988, -9.403], [-2.072, 3.054, -9.396], [-2.141, 9.02, -9.378], [-4.171, 11.652, -7.384], [-4.179, 5.808, -7.307], [0.004, 5.858, -7.25], [-6.276, 7.375, -7.318], [-2.105, 7.401, -7.312], [2.124, 7.378, -7.301], [-4.176, 4.429, -5.22], [-2.088, 8.96, -5.22], [-4.176, 10.334, -5.22], [2.088, 3.055, -5.22], [0.0, 4.429, -5.22], [-2.088, 3.055, -5.22], [-4.176, 5.803, -3.132], [-2.088, 7.381, -3.132], [-4.176, 11.708, -3.132], [-6.264, 7.381, -3.132], [0.0, 5.803, -3.132], [2.088, 7.381, -3.132], [-4.176, 4.429, -1.044], [-2.088, 8.96, -1.044], [-4.176, 10.334, -1.044], [2.088, 3.055, -1.044], [0.0, 4.429, -1.044], [-2.088, 3.055, -1.044], [-4.176, 5.803, 1.044], [-2.088, 7.381, 1.044], [-4.176, 11.708, 1.044], [-6.264, 7.381, 1.044], [0.0, 5.803, 1.044], [2.088, 7.381, 1.044], [-4.176, 4.429, 3.132], [-2.088, 8.96, 3.132], [-4.176, 10.334, 3.132], [2.088, 3.055, 3.132], [0.0, 4.429, 3.132], [-2.088, 3.055, 3.132], [-4.176, 5.803, 5.22], [-2.088, 7.381, 5.22], [-4.176, 11.708, 5.22], [-6.264, 7.381, 5.22], [0.0, 5.803, 5.22], [2.088, 7.381, 5.22], [0.012, 4.423, 7.243], [-4.186, 4.378, 7.252], [-4.175, 10.327, 7.275], [-2.081, 3.079, 7.316], [-2.098, 8.918, 7.346], [-6.26, 8.936, 7.374], [-0.014, 5.997, 9.126], [-4.233, 11.651, 9.345], [-4.156, 5.613, 9.356], [-6.196, 7.313, 9.512], [2.079, 7.546, 9.547], [-2.195, 7.44, 9.539], [0.626, 4.411, 10.997], [-5.319, 10.372, 11.245], [-4.506, 5.254, 11.75], [-3.66, 2.998, 11.881], [-5.289, 7.941, 11.922], [0.051, 1.607, 12.086], [-2.644, 9.425, 12.114], [-1.691, 5.587, 12.161], [1.372, 6.54, 12.268], [0.549, 4.091, 13.624], [-4.77, 10.985, 13.629], [-6.315, 5.998, 13.669], [-1.993, 3.024, 13.723], [-0.835, 7.87, 13.738], [-3.5, 7.05, 13.738], [-4.208, 4.493, 15.027], [-5.619, 8.516, 15.002], [-2.806, 9.459, 15.037], [0.017, 1.572, 15.047], [-1.475, 5.466, 15.092], [1.381, 6.478, 15.15], [-2.152, 3.037, 16.574], [-3.532, 6.968, 16.533], [-4.888, 10.916, 16.503], [-0.718, 7.965, 16.562], [-6.268, 6.008, 16.506], [0.664, 4.019, 16.478], [-4.207, 4.518, 17.986], [-5.597, 8.461, 17.902], [1.353, 6.489, 18.019], [-2.81, 9.441, 17.924], [-0.036, 1.569, 17.942], [-1.42, 5.494, 17.962], [-0.703, 7.978, 19.439], [-6.276, 5.996, 19.348], [0.674, 4.02, 19.347], [-3.504, 6.972, 19.355], [-4.931, 10.923, 19.348], [-2.15, 3.03, 19.438]]}, "structure_relaxed_in_r2scan": {"lattice_angstrom": [[4.176, 5.905, 0.0], [-8.351, 5.905, 0.0], [-1.674, 3.464, 37.63]], "species": ["Er", "Pt", "Pt", "Pt", "Er", "Er", "Pt", "Pt", "Pt", "Pt", "Pt", "Pt", "Er", "Er", "Pt", "Er", "Sb", "Ga", "Pt", "Pt", "Pt", "Ga", "Sb", "Sb", "Ga", "Ga", "As", "As", "As", "Ga", "Ga", "Ga", "Ga", "Ga", "Ga", "Sb", "Sb", "Sb", "As", "Ga", "As", "Ga", "As", "Ga", "Ga", "Sb", "Ga", "Sb", "Ga", "Sb", "As", "Ga", "As", "Ga", "As", "Ga", "Ga", "Sb", "Ga", "Sb", "Ga", "Sb", "As", "Ga", "As", "Ga", "As", "Ga", "Ga", "Sb", "Ga", "Sb", "Ga", "Sb", "As", "As", "As", "Ga", "Ga", "Ga", "Ga", "Ga", "Ga", "Sb", "Sb", "Sb", "As", "Ga", "Pt", "Ga", "Pt", "Er", "Er", "Er", "Pt", "Pt", "Pt", "Pt", "Pt", "Pt", "Pt", "Er", "Er", "Pt", "Pt", "Pt", "Er", "Pt", "Pt", "Pt", "Pt", "Pt", "Pt", "Pt", "Pt", "Pt", "Er", "Er", "Er", "Pt", "Pt", "Pt", "Pt", "Pt", "Pt"], "cartesian_positions_angstrom": [[-3.914, 4.966, -16.976], [-1.131, 6.003, -16.939], [0.309, 2.017, -16.898], [-2.586, 9.888, -16.885], [-5.328, 8.914, -16.819], [1.654, 6.98, -16.842], [-1.613, 3.572, -15.602], [-0.609, 8.418, -15.563], [-6.039, 6.328, -15.562], [-3.262, 7.413, -15.539], [0.966, 4.558, -15.418], [-4.557, 11.407, -15.42], [-1.323, 5.994, -14.133], [0.42, 2.011, -14.102], [-4.221, 5.208, -13.861], [-2.566, 9.777, -13.944], [-3.081, 2.909, -13.606], [2.778, 4.231, -13.484], [-5.011, 7.832, -13.562], [1.357, 6.132, -13.158], [-4.261, 11.71, -11.876], [-4.18, 5.704, -11.437], [-2.198, 7.524, -11.53], [-6.349, 7.292, -11.368], [-0.02, 5.976, -11.176], [2.407, 7.46, -11.322], [-4.195, 10.461, -9.614], [-4.168, 4.388, -9.35], [0.022, 4.451, -9.269], [-6.208, 9.034, -9.376], [-2.07, 3.055, -9.419], [-2.156, 9.029, -9.375], [-4.168, 11.662, -7.383], [-4.175, 5.802, -7.299], [0.002, 5.866, -7.237], [-6.266, 7.384, -7.325], [-2.11, 7.406, -7.318], [2.128, 7.383, -7.312], [-4.176, 4.429, -5.22], [-2.088, 8.96, -5.22], [-4.176, 10.334, -5.22], [2.088, 3.055, -5.22], [0.0, 4.429, -5.22], [-2.088, 3.055, -5.22], [-4.176, 5.803, -3.132], [-2.088, 7.381, -3.132], [-4.176, 11.708, -3.132], [-6.264, 7.381, -3.132], [0.0, 5.803, -3.132], [2.088, 7.381, -3.132], [-4.176, 4.429, -1.044], [-2.088, 8.96, -1.044], [-4.176, 10.334, -1.044], [2.088, 3.055, -1.044], [0.0, 4.429, -1.044], [-2.088, 3.055, -1.044], [-4.176, 5.803, 1.044], [-2.088, 7.381, 1.044], [-4.176, 11.708, 1.044], [-6.264, 7.381, 1.044], [0.0, 5.803, 1.044], [2.088, 7.381, 1.044], [-4.176, 4.429, 3.132], [-2.088, 8.96, 3.132], [-4.176, 10.334, 3.132], [2.088, 3.055, 3.132], [0.0, 4.429, 3.132], [-2.088, 3.055, 3.132], [-4.176, 5.803, 5.22], [-2.088, 7.381, 5.22], [-4.176, 11.708, 5.22], [-6.264, 7.381, 5.22], [0.0, 5.803, 5.22], [2.088, 7.381, 5.22], [-0.008, 4.433, 7.247], [-4.19, 4.38, 7.255], [-4.186, 10.325, 7.264], [-2.089, 3.076, 7.328], [-2.11, 8.926, 7.341], [-6.276, 8.938, 7.38], [-0.05, 6.006, 9.151], [-4.263, 11.616, 9.375], [-4.161, 5.644, 9.358], [-6.228, 7.311, 9.508], [2.054, 7.514, 9.56], [-2.209, 7.484, 9.572], [0.576, 4.354, 10.987], [-5.351, 10.313, 11.284], [-4.508, 5.224, 11.744], [-3.628, 2.997, 11.834], [-5.283, 7.876, 11.923], [0.102, 1.595, 12.149], [-2.645, 9.403, 12.182], [-1.686, 5.591, 12.205], [1.394, 6.561, 12.306], [0.58, 4.142, 13.578], [-4.795, 11.004, 13.626], [-6.287, 5.977, 13.669], [-1.976, 3.026, 13.707], [-0.783, 7.867, 13.711], [-3.486, 7.034, 13.725], [-4.191, 4.493, 15.036], [-5.594, 8.511, 14.978], [-2.785, 9.458, 15.019], [0.034, 1.59, 15.027], [-1.469, 5.459, 15.064], [1.388, 6.492, 15.146], [-2.119, 3.041, 16.541], [-3.507, 6.974, 16.495], [-4.87, 10.919, 16.458], [-0.712, 7.969, 16.521], [-6.26, 6.006, 16.47], [0.675, 4.016, 16.43], [-4.2, 4.519, 17.922], [-5.581, 8.47, 17.843], [1.365, 6.483, 17.962], [-2.797, 9.443, 17.87], [-0.018, 1.565, 17.886], [-1.413, 5.507, 17.897], [-0.708, 7.971, 19.381], [-6.272, 5.997, 19.291], [0.653, 4.019, 19.272], [-3.496, 6.974, 19.302], [-4.906, 10.928, 19.291], [-2.142, 3.04, 19.374]]}}, {"contact_face": "(100)", "contact_strains_percent": [2.7, -3.2], "area_angstrom2": 98.6, "formula": "As22Er24Ga48Pt67Sb24", "electron_barrier_eV": 0.19, "hole_barrier_eV": 0.22, "interface_energy_J_per_m2": 0.48, "rough_electron_barriers_at_the_semiconductors_upper_and_lower_faces_from_the_field_in_its_middle_eV": [0.25, 0.13], "k_mesh": [4, 2, 1], "largest_force_eV_per_angstrom": 0.114, "relaxation_settled": true, "thickest_mixed_layer_angstrom": 1.0, "contact_atoms": 91, "contact_atoms_over_3.6_angstrom_from_the_semiconductors": 61, "structure_from_the_learned_potential": {"lattice_angstrom": [[8.351, 0.0, 0.0], [0.0, 11.811, 0.0], [-2.103, 4.317, 40.729]], "species": ["Pt", "Er", "Pt", "Pt", "Pt", "Pt", "Er", "Er", "Er", "Er", "Er", "Pt", "Pt", "Pt", "Pt", "Pt", "Ga", "Ga", "Sb", "Sb", "Pt", "Pt", "Ga", "Sb", "Sb", "Ga", "As", "As", "Ga", "Ga", "As", "As", "Ga", "Ga", "Ga", "Ga", "Sb", "Ga", "Sb", "Ga", "Sb", "Sb", "As", "Ga", "As", "Ga", "As", "Ga", "As", "Ga", "Ga", "Sb", "Ga", "Sb", "Ga", "Sb", "Ga", "Sb", "As", "Ga", "As", "Ga", "As", "Ga", "As", "Ga", "Ga", "Sb", "Ga", "Sb", "Ga", "Sb", "Ga", "Sb", "As", "Ga", "As", "Ga", "As", "Ga", "As", "Ga", "Ga", "Sb", "Ga", "Sb", "Ga", "Sb", "Ga", "Sb", "As", "As", "As", "As", "Ga", "Ga", "Ga", "Ga", "Ga", "Ga", "Ga", "Ga", "Sb", "Sb", "Sb", "Sb", "Pt", "Ga", "Ga", "Ga", "Ga", "As", "As", "Er", "Er", "Er", "Er", "Er", "Er", "Pt", "Pt", "Pt", "Pt", "Pt", "Pt", "Pt", "Pt", "Pt", "Pt", "Pt", "Pt", "Pt", "Pt", "Pt", "Pt", "Pt", "Pt", "Pt", "Pt", "Pt", "Pt", "Pt", "Pt", "Er", "Er", "Er", "Er", "Er", "Er", "Pt", "Pt", "Pt", "Pt", "Pt", "Pt", "Pt", "Pt", "Pt", "Pt", "Pt", "Pt", "Pt", "Pt", "Pt", "Pt", "Pt", "Pt", "Er", "Er", "Er", "Er", "Er", "Er", "Pt", "Pt", "Pt", "Pt", "Pt", "Pt", "Pt", "Pt", "Pt", "Pt", "Pt", "Pt"], "cartesian_positions_angstrom": [[6.265, 10.904, -15.063], [8.336, 4.99, -14.895], [2.077, 7.061, -14.85], [6.291, 7.119, -14.85], [2.101, 3.026, -14.847], [6.258, 3.016, -14.848], [4.206, 5.09, -14.786], [0.035, 0.98, -14.788], [4.148, 0.976, -14.77], [0.091, 9.134, -14.674], [4.13, 9.064, -14.63], [8.33, 6.912, -12.814], [8.363, 2.933, -12.775], [4.174, 2.951, -12.755], [2.09, 4.894, -12.682], [6.273, 4.862, -12.635], [6.258, 11.068, -12.684], [2.113, 10.872, -12.629], [2.402, 7.61, -12.153], [5.889, 7.555, -12.152], [0.037, 11.947, -11.748], [4.152, 11.98, -11.726], [4.164, 5.217, -11.38], [2.091, 1.99, -11.485], [6.274, 2.022, -11.48], [0.022, 5.025, -11.235], [0.005, 10.418, -9.729], [4.182, 10.469, -9.684], [6.245, 9.018, -9.692], [2.115, 9.029, -9.653], [4.176, 4.457, -9.067], [0.01, 4.365, -8.95], [2.123, 3.081, -9.096], [6.24, 3.094, -9.088], [8.352, 11.574, -7.423], [4.177, 11.587, -7.39], [6.259, 7.52, -7.429], [4.179, 5.959, -7.172], [2.094, 7.513, -7.42], [8.349, 5.982, -7.153], [2.091, 1.327, -7.225], [6.264, 1.33, -7.226], [0.0, 10.334, -5.22], [6.264, 8.96, -5.22], [0.0, 4.429, -5.22], [6.264, 3.055, -5.22], [4.176, 10.334, -5.22], [2.088, 8.96, -5.22], [4.176, 4.429, -5.22], [2.088, 3.055, -5.22], [0.0, 11.708, -3.132], [6.264, 7.381, -3.132], [0.0, 5.803, -3.132], [6.264, 1.476, -3.132], [4.176, 11.708, -3.132], [2.088, 7.381, -3.132], [4.176, 5.803, -3.132], [2.088, 1.476, -3.132], [0.0, 10.334, -1.044], [6.264, 8.96, -1.044], [0.0, 4.429, -1.044], [6.264, 3.055, -1.044], [4.176, 10.334, -1.044], [2.088, 8.96, -1.044], [4.176, 4.429, -1.044], [2.088, 3.055, -1.044], [0.0, 11.708, 1.044], [6.264, 7.381, 1.044], [0.0, 5.803, 1.044], [6.264, 1.476, 1.044], [4.176, 11.708, 1.044], [2.088, 7.381, 1.044], [4.176, 5.803, 1.044], [2.088, 1.476, 1.044], [0.0, 10.334, 3.132], [6.264, 8.96, 3.132], [0.0, 4.429, 3.132], [6.264, 3.055, 3.132], [4.176, 10.334, 3.132], [2.088, 8.96, 3.132], [4.176, 4.429, 3.132], [2.088, 3.055, 3.132], [0.0, 11.708, 5.22], [6.264, 7.381, 5.22], [0.0, 5.803, 5.22], [6.264, 1.476, 5.22], [4.176, 11.708, 5.22], [2.088, 7.381, 5.22], [4.176, 5.803, 5.22], [2.088, 1.476, 5.22], [4.192, 4.395, 7.197], [8.335, 4.396, 7.198], [4.175, 10.343, 7.311], [0.001, 10.342, 7.311], [2.087, 3.07, 7.294], [6.263, 3.026, 7.325], [6.265, 8.949, 7.357], [2.089, 8.921, 7.396], [4.251, 11.825, 9.297], [8.27, 11.823, 9.298], [8.272, 5.395, 9.434], [4.252, 5.396, 9.433], [2.084, 7.218, 9.516], [6.26, 7.328, 9.523], [6.26, 1.77, 9.655], [2.084, 2.257, 9.832], [2.084, 11.566, 10.623], [4.166, 3.564, 11.136], [8.355, 3.566, 11.138], [0.02, 7.841, 11.262], [4.143, 7.836, 11.262], [4.232, 10.43, 11.332], [8.289, 10.434, 11.337], [6.253, 1.523, 13.137], [2.074, 1.521, 13.154], [6.251, 5.44, 13.199], [2.077, 9.367, 13.255], [2.076, 5.45, 13.256], [6.253, 9.333, 13.338], [4.169, 3.47, 13.523], [8.334, 3.47, 13.525], [4.19, 11.359, 13.585], [8.31, 11.359, 13.591], [8.34, 7.366, 13.605], [4.162, 7.366, 13.605], [2.079, 3.455, 15.434], [6.255, 3.452, 15.431], [2.079, 11.35, 15.441], [6.252, 11.356, 15.47], [4.165, 1.499, 15.473], [8.341, 1.498, 15.477], [2.079, 7.375, 15.493], [6.254, 7.354, 15.493], [4.168, 5.397, 15.52], [8.339, 5.398, 15.522], [4.158, 9.356, 15.542], [-0.003, 9.356, 15.544], [4.165, 7.384, 17.625], [4.162, 3.442, 17.6], [4.166, 11.332, 17.605], [8.34, 7.385, 17.628], [8.343, 3.441, 17.607], [8.339, 11.33, 17.609], [2.077, 5.412, 17.59], [2.077, 1.482, 17.57], [2.077, 9.362, 17.591], [6.253, 5.406, 17.597], [6.253, 1.487, 17.574], [6.252, 9.358, 17.584], [2.078, 7.397, 19.688], [2.075, 3.451, 19.669], [2.078, 11.321, 19.67], [6.255, 7.398, 19.681], [6.259, 3.447, 19.664], [6.255, 11.319, 19.668], [4.163, 5.423, 19.676], [4.165, 1.479, 19.663], [4.166, 9.357, 19.685], [8.345, 5.42, 19.683], [8.344, 1.48, 19.671], [8.342, 9.358, 19.682], [4.167, 7.402, 21.761], [4.165, 3.449, 21.719], [4.164, 11.323, 21.738], [8.343, 7.401, 21.772], [8.345, 3.448, 21.776], [8.346, 11.327, 21.761], [2.075, 5.428, 21.757], [2.074, 1.471, 21.733], [2.076, 9.365, 21.787], [6.256, 5.421, 21.733], [6.259, 1.472, 21.728], [6.256, 9.365, 21.786], [2.066, 7.366, 23.907], [2.048, 3.413, 23.836], [2.062, 11.412, 23.928], [6.271, 7.324, 23.853], [6.284, 3.429, 23.81], [6.272, 11.404, 23.88], [4.161, 5.432, 23.815], [4.169, 1.457, 23.803], [4.151, 9.384, 23.831], [8.348, 5.354, 23.887], [8.346, 1.551, 23.912], [8.355, 9.377, 23.841]]}, "structure_relaxed_in_r2scan": {"lattice_angstrom": [[8.351, 0.0, 0.0], [0.0, 11.811, 0.0], [-2.105, 4.343, 40.598]], "species": ["Pt", "Er", "Pt", "Pt", "Pt", "Pt", "Er", "Er", "Er", "Er", "Er", "Pt", "Pt", "Pt", "Pt", "Pt", "Ga", "Ga", "Sb", "Sb", "Pt", "Pt", "Ga", "Sb", "Sb", "Ga", "As", "As", "Ga", "Ga", "As", "As", "Ga", "Ga", "Ga", "Ga", "Sb", "Ga", "Sb", "Ga", "Sb", "Sb", "As", "Ga", "As", "Ga", "As", "Ga", "As", "Ga", "Ga", "Sb", "Ga", "Sb", "Ga", "Sb", "Ga", "Sb", "As", "Ga", "As", "Ga", "As", "Ga", "As", "Ga", "Ga", "Sb", "Ga", "Sb", "Ga", "Sb", "Ga", "Sb", "As", "Ga", "As", "Ga", "As", "Ga", "As", "Ga", "Ga", "Sb", "Ga", "Sb", "Ga", "Sb", "Ga", "Sb", "As", "As", "As", "As", "Ga", "Ga", "Ga", "Ga", "Ga", "Ga", "Ga", "Ga", "Sb", "Sb", "Sb", "Sb", "Pt", "Ga", "Ga", "Ga", "Ga", "As", "As", "Er", "Er", "Er", "Er", "Er", "Er", "Pt", "Pt", "Pt", "Pt", "Pt", "Pt", "Pt", "Pt", "Pt", "Pt", "Pt", "Pt", "Pt", "Pt", "Pt", "Pt", "Pt", "Pt", "Pt", "Pt", "Pt", "Pt", "Pt", "Pt", "Er", "Er", "Er", "Er", "Er", "Er", "Pt", "Pt", "Pt", "Pt", "Pt", "Pt", "Pt", "Pt", "Pt", "Pt", "Pt", "Pt", "Pt", "Pt", "Pt", "Pt", "Pt", "Pt", "Er", "Er", "Er", "Er", "Er", "Er", "Pt", "Pt", "Pt", "Pt", "Pt", "Pt", "Pt", "Pt", "Pt", "Pt", "Pt", "Pt"], "cartesian_positions_angstrom": [[6.268, 10.906, -15.004], [8.347, 4.976, -14.888], [2.081, 7.018, -14.834], [6.291, 7.036, -14.833], [2.1, 3.01, -14.82], [6.265, 2.993, -14.815], [4.195, 5.043, -14.809], [0.039, 0.986, -14.818], [4.153, 0.997, -14.787], [0.062, 9.069, -14.733], [4.16, 9.014, -14.682], [8.324, 6.916, -12.817], [8.353, 2.913, -12.792], [4.183, 2.97, -12.758], [2.095, 4.932, -12.731], [6.272, 4.897, -12.711], [6.258, 11.053, -12.648], [2.106, 10.89, -12.627], [2.39, 7.669, -12.185], [5.889, 7.609, -12.161], [0.05, 11.952, -11.697], [4.139, 11.982, -11.677], [4.175, 5.288, -11.415], [2.089, 2.039, -11.506], [6.271, 2.04, -11.487], [0.016, 5.023, -11.272], [0.003, 10.416, -9.711], [4.179, 10.449, -9.683], [6.258, 8.992, -9.701], [2.1, 9.012, -9.657], [4.172, 4.471, -9.101], [0.004, 4.374, -8.977], [2.12, 3.094, -9.108], [6.232, 3.107, -9.1], [8.348, 11.579, -7.419], [4.175, 11.585, -7.396], [6.26, 7.522, -7.43], [4.181, 5.95, -7.176], [2.096, 7.512, -7.421], [8.349, 5.976, -7.157], [2.089, 1.337, -7.238], [6.259, 1.341, -7.238], [0.0, 10.334, -5.22], [6.264, 8.96, -5.22], [0.0, 4.429, -5.22], [6.264, 3.055, -5.22], [4.176, 10.334, -5.22], [2.088, 8.96, -5.22], [4.176, 4.429, -5.22], [2.088, 3.055, -5.22], [0.0, 11.708, -3.132], [6.264, 7.381, -3.132], [0.0, 5.803, -3.132], [6.264, 1.476, -3.132], [4.176, 11.708, -3.132], [2.088, 7.381, -3.132], [4.176, 5.803, -3.132], [2.088, 1.476, -3.132], [0.0, 10.334, -1.044], [6.264, 8.96, -1.044], [0.0, 4.429, -1.044], [6.264, 3.055, -1.044], [4.176, 10.334, -1.044], [2.088, 8.96, -1.044], [4.176, 4.429, -1.044], [2.088, 3.055, -1.044], [0.0, 11.708, 1.044], [6.264, 7.381, 1.044], [0.0, 5.803, 1.044], [6.264, 1.476, 1.044], [4.176, 11.708, 1.044], [2.088, 7.381, 1.044], [4.176, 5.803, 1.044], [2.088, 1.476, 1.044], [0.0, 10.334, 3.132], [6.264, 8.96, 3.132], [0.0, 4.429, 3.132], [6.264, 3.055, 3.132], [4.176, 10.334, 3.132], [2.088, 8.96, 3.132], [4.176, 4.429, 3.132], [2.088, 3.055, 3.132], [0.0, 11.708, 5.22], [6.264, 7.381, 5.22], [0.0, 5.803, 5.22], [6.264, 1.476, 5.22], [4.176, 11.708, 5.22], [2.088, 7.381, 5.22], [4.176, 5.803, 5.22], [2.088, 1.476, 5.22], [4.191, 4.38, 7.185], [8.334, 4.378, 7.183], [4.175, 10.335, 7.304], [-0.001, 10.334, 7.303], [2.088, 3.053, 7.318], [6.262, 3.002, 7.347], [6.262, 8.936, 7.379], [2.087, 8.914, 7.415], [4.244, 11.799, 9.324], [8.278, 11.797, 9.324], [8.27, 5.41, 9.416], [4.249, 5.411, 9.42], [2.082, 7.216, 9.538], [6.262, 7.326, 9.543], [6.262, 1.733, 9.688], [2.084, 2.27, 9.868], [2.086, 11.593, 10.651], [4.131, 3.615, 11.179], [8.383, 3.614, 11.176], [0.027, 7.875, 11.31], [4.137, 7.872, 11.309], [4.229, 10.398, 11.339], [8.294, 10.401, 11.341], [6.256, 1.524, 13.275], [2.077, 1.531, 13.278], [6.257, 5.444, 13.386], [2.08, 9.387, 13.374], [2.077, 5.449, 13.426], [6.255, 9.34, 13.467], [4.172, 3.48, 13.552], [8.337, 3.48, 13.547], [4.188, 11.373, 13.557], [8.32, 11.372, 13.56], [8.347, 7.369, 13.634], [4.162, 7.367, 13.633], [2.079, 3.437, 15.468], [6.255, 3.438, 15.465], [2.079, 11.35, 15.467], [6.254, 11.352, 15.487], [4.166, 1.485, 15.496], [8.344, 1.488, 15.497], [2.079, 7.395, 15.524], [6.254, 7.37, 15.535], [4.172, 5.4, 15.569], [8.338, 5.398, 15.57], [4.159, 9.371, 15.558], [-0.001, 9.371, 15.557], [4.168, 7.386, 17.611], [4.163, 3.438, 17.601], [4.166, 11.33, 17.591], [8.343, 7.386, 17.608], [8.346, 3.439, 17.597], [8.343, 11.328, 17.586], [2.079, 5.412, 17.589], [2.079, 1.481, 17.566], [2.08, 9.367, 17.59], [6.256, 5.407, 17.598], [6.255, 1.484, 17.566], [6.254, 9.364, 17.587], [2.078, 7.392, 19.651], [2.073, 3.448, 19.65], [2.076, 11.334, 19.638], [6.256, 7.395, 19.648], [6.262, 3.445, 19.64], [6.258, 11.332, 19.637], [4.163, 5.423, 19.658], [4.166, 1.481, 19.646], [4.165, 9.364, 19.656], [8.346, 5.422, 19.659], [8.346, 1.481, 19.645], [8.344, 9.364, 19.647], [4.165, 7.401, 21.706], [4.166, 3.45, 21.688], [4.164, 11.328, 21.695], [8.346, 7.404, 21.712], [8.347, 3.452, 21.718], [8.347, 11.331, 21.71], [2.077, 5.431, 21.706], [2.076, 1.475, 21.696], [2.076, 9.368, 21.707], [6.257, 5.426, 21.685], [6.261, 1.478, 21.683], [6.257, 9.366, 21.707], [2.071, 7.378, 23.807], [2.041, 3.422, 23.773], [2.069, 11.385, 23.835], [6.261, 7.341, 23.765], [6.286, 3.437, 23.738], [6.27, 11.39, 23.777], [4.161, 5.435, 23.734], [4.169, 1.458, 23.728], [4.154, 9.375, 23.724], [8.348, 5.366, 23.794], [8.348, 1.548, 23.819], [8.352, 9.373, 23.736]]}}], "notes_on_the_results": {"notes": ["at electron barriers under 0.19 eV the Fermi level is inside r²SCAN's own conduction band, whose electrons may hold the barrier up", "at hole barriers under −0.03 eV the Fermi level is inside r²SCAN's own valence band, whose holes may hold the barrier up", "in 1 of its 3 cells the two crystals have mixed, so the interface isn't abrupt: the barrier there is that of the mixed layer found, and not of the contact's own crystal and face, and the interface energy includes the heat of that reaction, as far as this thin cell and short search let it go", "the search could add or remove atoms at the chemical potentials given, as if from a reservoir, and the interface energy includes what that gained; had the two crystals been their only source, with pure elements left over or the alloy's proportions shifted, the same cells would give 0.85 J/m², or less if those elements reacted in turn"]}, "run_times": ["structure search with the learned potential PET-MAD, 4 runs (80 to 188 atoms): 551 to 1,197 s each on 16 vCPUs (AMD EPYC).", "r²SCAN relaxation in our DFT code, 2 runs (80 to 125 atoms): 56 to 180 s each on 16 vCPUs (AMD EPYC, Intel Xeon).", "r²SCAN single point in our DFT code (80 atoms): 207 s on 16 vCPUs (AMD EPYC).", "r²SCAN single point in our DFT code (125 atoms): 244 s on 16 vCPUs (AMD EPYC).", "r²SCAN relaxation in our DFT code (185 atoms): 137 s on 60 vCPUs (AMD EPYC).", "r²SCAN single point in our DFT code (185 atoms): 187 s on 60 vCPUs (AMD EPYC)."]}